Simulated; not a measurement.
{"formula": "MgInAlS4", "space_group": "I-4", "property": "phonon spectrum", "method": {"name": "harmonic phonons by finite displacements in r²SCAN", "program": "The DFT code for the forces and phonopy 4.13 for the interpolation, with our own scripts for the force constants and sums", "known_error": "In our tests of r²SCAN on insulators without moments, the highest optical frequency at Γ, without any longitudinal shift, was typically 1.3% from the measured one (91 crystals) and the entropy at 298 K 1.2% (62), with nine in ten within about 6 and 4%, but one soft polar mode was 30% too low."}, "notes": ["The force constants are from frozen waves at 4 distinct wavevectors, on a superlattice that is at least 11 Å across.", "The LO–TO splitting is from Born charges and ε∞ found by perturbation theory with r²SCAN.", "The optical frequencies at Γ are without the shift of the longitudinal modes.", "The sums over the modes are given whether or not the crystal survives to each temperature, and leave out anharmonicity and thermal expansion.", "An instability between the calculated wavevectors could be missed, as could a weak one to a uniform strain.", "The Debye temperature is that of a Debye spectrum with the same mean frequency, and can lie far from the usual one, which rests on the sound waves.", "The dispersion's lines are in the reciprocal axes of the conventional cell, and run from Γ up to the wave that doubles the primitive cell. A point with * is interpolated, which is least sure for the lowest branches, and can make a real mode imaginary. At ζ = 0 the longitudinal modes have their shift for that direction.", "Wavevectors q are in the reciprocal axes of the conventional cell.", "The remaining notes are on the crystal's structure and ground state.", "The gap in r²SCAN is typically 20 to 30% too narrow, by our tests."], "values": {"has_imaginary_modes": false, "highest_frequency_cm-1": 486, "optical_frequencies_at_gamma_cm-1": [102, 102, 110, 158, 158, 198, 200, 291, 291, 295, 296, 336, 336, 354, 354, 405, 450, 450], "highest_longitudinal_frequency_at_gamma_cm-1": 486, "frequencies_at_zone_boundary_cm-1": {"q = (1/2, 0, 1/2)": [49, 75, 85, 93, 114, 118, 140, 149, 195, 214, 250, 284, 292, 319, 333, 345, 358, 374, 414, 460, 474], "q = (1/2, 1/2, 0)": [52, 62, 73, 90, 112, 113, 129, 145, 201, 231, 262, 286, 293, 323, 327, 338, 360, 368, 417, 456, 469], "q = (0, 0, 1)": [71, 71, 76, 112, 112, 117, 128, 128, 178, 202, 273, 294, 294, 324, 324, 343, 343, 392, 449, 460, 460]}, "dispersion_cm-1": {"(ζ, 0, 0)": {"ζ = 0": [0, 0, 0, 102, 110, 110, 158, 159, 198, 200, 291, 293, 295, 296, 336, 354, 354, 369, 405, 450, 486], "ζ = 1/4*": [37, 45, 54, 98, 105, 115, 152, 154, 198, 203, 274, 287, 296, 309, 335, 351, 355, 372, 406, 454, 482], "ζ = 1/2*": [61, 72, 81, 91, 112, 114, 140, 150, 196, 214, 254, 282, 293, 318, 330, 345, 362, 373, 415, 459, 473], "ζ = 3/4*": [71, 76, 77, 101, 113, 119, 128, 140, 185, 211, 262, 285, 294, 320, 326, 344, 356, 383, 435, 461, 465], "ζ = 1": [71, 71, 76, 112, 112, 117, 128, 128, 178, 202, 273, 294, 294, 324, 324, 343, 343, 392, 449, 460, 460]}, "(ζ, ζ, 0)": {"ζ = 0": [0, 0, 0, 102, 110, 110, 158, 159, 198, 200, 291, 293, 295, 296, 336, 354, 354, 369, 405, 450, 486], "ζ = 1/8*": [25, 33, 43, 102, 107, 110, 153, 157, 199, 201, 279, 289, 298, 305, 336, 352, 354, 370, 406, 451, 484], "ζ = 1/4*": [44, 59, 75, 94, 107, 110, 140, 152, 200, 208, 269, 285, 298, 312, 334, 347, 356, 371, 409, 455, 477], "ζ = 3/8*": [53, 67, 78, 89, 108, 114, 129, 147, 201, 222, 265, 284, 296, 318, 331, 341, 359, 369, 414, 457, 470], "ζ = 1/2": [52, 62, 73, 90, 112, 113, 129, 145, 201, 231, 262, 286, 293, 323, 327, 338, 360, 368, 417, 456, 469]}, "(0, 0, ζ)": {"ζ = 0": [0, 0, 0, 102, 102, 113, 158, 158, 200, 205, 291, 291, 295, 316, 336, 336, 354, 356, 450, 450, 457], "ζ = 1/4*": [25, 25, 38, 103, 103, 110, 154, 154, 197, 205, 292, 292, 294, 312, 337, 337, 346, 368, 451, 451, 456], "ζ = 1/2*": [47, 47, 68, 105, 106, 106, 145, 145, 189, 204, 287, 293, 293, 310, 339, 340, 340, 381, 453, 455, 455], "ζ = 3/4*": [64, 64, 77, 109, 109, 111, 134, 134, 182, 203, 277, 294, 294, 316, 332, 342, 342, 390, 450, 458, 458], "ζ = 1": [71, 71, 76, 112, 112, 117, 128, 128, 178, 202, 273, 294, 294, 324, 324, 343, 343, 392, 449, 460, 460]}}, "density_of_states": {"bin_width_cm-1": 25, "percent_of_modes": [0, 2, 9, 8, 11, 8, 1, 4, 5, 1, 5, 10, 5, 10, 8, 1, 4, 1, 9, 1]}, "mean_frequency_cm-1": 244, "mean_frequency_by_element_cm-1": {"Mg": 253, "In": 125, "Al": 336, "S": 248}, "debye_temperature_of_the_mean_frequency_K": 468, "widest_gap_cm-1": 19, "branch_groups": [{"branches": 8, "range_cm-1": [0, 159], "kinetic_energy_percent": {"S": 49, "In": 29, "Mg": 13}}, {"branches": 2, "range_cm-1": [178, 237], "kinetic_energy_percent": {"S": 78, "Al": 17}}, {"branches": 8, "range_cm-1": [250, 392], "kinetic_energy_percent": {"S": 67, "Mg": 24}}, {"branches": 3, "range_cm-1": [405, 486], "kinetic_energy_percent": {"Al": 60, "S": 38}}], "zero_point_energy_meV_per_atom": 45.3, "vibrational_free_energy_meV_per_atom": {"50 K": 45, "100 K": 42, "200 K": 27, "298 K": 3, "600 K": -110, "1000 K": -319}, "vibrational_entropy_J_per_K_mol_atoms": {"50 K": 3.0, "100 K": 8.7, "200 K": 19.3, "298 K": 27.4, "600 K": 43.6, "1000 K": 56.0}, "isochoric_heat_capacity_J_per_K_mol_atoms": {"50 K": 5.4, "100 K": 11.5, "200 K": 18.9, "298 K": 21.7, "600 K": 24.1, "1000 K": 24.6}, "isochoric_specific_heat_at_298_K_J_per_g_K": 0.517, "mean_on_site_force_constant_N_per_m": {"Mg": 107, "In": 165, "Al": 215, "S": 143}, "rms_displacement_along_one_axis_at_298_K_Å": {"Mg": 0.118, "In": 0.109, "Al": 0.106, "S": 0.113}, "rms_displacement_along_one_axis_at_0_K_Å": {"Mg": 0.061, "In": 0.042, "Al": 0.053, "S": 0.055}, "rms_displacement_by_axis_at_298_K_Å": {"Mg": {"c": 0.13, "perpendicular to c": 0.111}, "In": {"c": 0.116, "perpendicular to c": 0.105}, "Al": {"c": 0.098, "perpendicular to c": 0.11}, "S": {"c": 0.115, "perpendicular to c": 0.111}}}, "structure": {"cell": {"a": 5.716, "c": 10.312}, "sites": [["Mg", "2a", 0, 0, 0], ["In", "2b", 0, 0, 0.5], ["Al", "2c", 0, 0.5, 0.25], ["S", "8g", 0.2371, 0.2599, 0.1368]], "relaxed_in": "r²SCAN", "starting_structure": "a calculated one, made by putting other elements into a structure from the Materials Project or the Crystallography Open Database and relaxing it with the learned potential PET-OMat"}, "ground_state": {"method": "r²SCAN", "program": "dft", "energy_above_hull_meV_per_atom": 15, "magnetic_order": "none"}, "notes_on_the_results": {"notes": ["The zone's boundary is listed only where a wave doubles the cell. The softest mode there has 52% of its kinetic energy on In and 34% on S. In moves furthest."]}, "run_times": {"this_property": ["r²SCAN single point, 51 runs: from 5 s (7 atoms, 128 k-points) to 37 s (14 atoms, 64 k-points) on 4 vCPUs (AMD EPYC), summing to 16 min.", "r²SCAN DFPT permittivity and Born charges with their ground state (7 atoms, 4×4×4 k-mesh, further k-points of its own for the field's response): 25 s on 4 vCPUs (AMD EPYC).", "phonopy, phonon spectrum and thermal properties from given force constants (7 atoms): 3 s on 4 vCPUs (AMD EPYC).", "phonopy, phonon density of states from given force constants (7 atoms): 2 s on 4 vCPUs (AMD EPYC).", "phonopy, phonon dispersion from given force constants (7 atoms): 1 s on 4 vCPUs (AMD EPYC).", "Together these used 66 vCPU-minutes."]}}